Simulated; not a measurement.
{"formula": "CaYCuS3", "space_group": "Cmcm", "property": "surface energy and band edges", "of": {"face": "(0 1 0)", "termination": "Ca, with 2 S at 1.33 Å beneath it as cut"}, "method": {"name": "r²SCAN on a slab, with HSE06 for the band edges that are marked so", "program": "dft", "known_error": "In our tests on ten faces, ionisation energies were on average 0.4 eV off in HSE06 and 0.8 in r²SCAN, and up to 1.1 and 1.7 too low (MgO), and seven faces' affinities 0.3 and 0.4 eV off on average, and up to 0.9 and 1.2; the surface energy is untested."}, "notes": ["The band edges are the crystal's own, and leave out the face's states in the gap.", "The cut parts a slightly buckled plane of atoms, and a face that ends in the whole plane can have very different values.", "The cut breaks 10.1 Ca–S (2.86 Å) bonds per nm², besides 10.1 Ca–S (3.64 Å) contacts, for the two new faces together.", "The slab is bare and stoichiometric. A learned potential (PET-OMat) chose its cut and starting positions, from which r²SCAN relaxed it, with its middle held. A reconstruction may have been missed.", "The remaining notes are on the crystal's structure and ground state.", "r²SCAN puts Cu's and Ag's filled d levels too high, so such a compound's gap is typically 0.6 to 1.1 eV too narrow, and can close."], "values": {"surface_energy_J_per_m2": 0.67, "ionisation_energy_eV": 3.51, "electron_affinity_eV": 1.97, "ionisation_energy_hse06_eV": 3.99, "electron_affinity_hse06_eV": 1.81, "gap_at_face_eV": 1.12, "filled_surface_states_above_valence_top_eV": 0.29, "empty_surface_states_below_conduction_bottom_eV": 0.13, "tensile_surface_stress_averaged_over_directions_N_per_m": -0.9, "outer_atoms_move_out_from_slab_middle_A": {"Ca": -0.61}}, "structure": {"cell": {"a": 3.844, "b": 12.569, "c": 10.254}, "sites": [["Ca", "4c", 0, 0.246, 0.25], ["Y", "4a", 0, 0, 0], ["Cu", "4c", 0, 0.5231, 0.25], ["S", "4c", 0, 0.9144, 0.25], ["S", "8f", 0, 0.3599, 0.5764]], "relaxed_in": "r²SCAN", "starting_structure": "a calculated one, made by putting other elements into a structure from the Materials Project or the Crystallography Open Database and relaxing it with the learned potential PET-OMat", "slab": {"atoms": 36, "thickness_A": 18.9, "surface_cell": {"a": 3.84, "b": 10.25, "gamma": 90.0}}}, "ground_state": {"method": "r²SCAN", "program": "dft", "energy_above_hull_meV_per_atom": 0, "magnetic_order": "none"}, "run_times": {"this_property": ["The learned potential PET-OMat, first guess at the structure, which DFT may not use (12 atoms): 12 s on 4 vCPUs (AMD EPYC).", "The learned potential PET-OMat, screening and relaxations of candidate slabs, 3 runs (at most 128 atoms): from 55 s (1 face) to 7.3 min (14 faces) on 16 vCPUs (AMD EPYC), summing to 9.2 min.", "r²SCAN relaxation in a fixed cell, 6 runs (cell with vacuum): from 18 s (24 atoms, 10 k-points, 6 steps) to 95 s (72 atoms, 12 k-points, 9 steps) on 16 vCPUs (AMD EPYC), summing to 4.5 min.", "r²SCAN single point, 6 runs: from 12 s (24 atoms, 96 k-points) to 75 s (72 atoms, 24 k-points, cell with vacuum) on 16 vCPUs (AMD EPYC), summing to 3.6 min.", "r²SCAN single point, 6 runs: from 14 s (12 atoms, 48 k-points) to 47 s (36 atoms, 12 k-points, cell with vacuum) on 4 vCPUs (AMD EPYC), summing to 3.2 min.", "r²SCAN single point with band energies, 3 runs (bands at 21 k-points, cell with vacuum): from 41 s (36 atoms, 12 k-points) to 3.0 min (72 atoms, 24 k-points) on 16 vCPUs (AMD EPYC), summing to 5.4 min.", "r²SCAN single point with band energies (12 atoms, 48 k-points, bands at 1 k-point): 7 s on 4 vCPUs (AMD EPYC).", "HSE06 single point with band energies (12 atoms, 48 k-points, bands at 1 k-point): 24 s on 16 vCPUs (AMD EPYC).", "HSE06 single point, 3 runs (cell with vacuum): from 51 s (36 atoms, 5 k-points) to 3.2 min (48 atoms, 10 k-points) on 16 vCPUs (AMD EPYC), summing to 5.0 min.", "Together these used 7.7 vCPU-hours.", "These runs were for 3 cuts of its faces together."]}}